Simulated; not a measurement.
{"kind": "the pinning of a ferroelectric domain wall by a point defect", "material": "AlN", "phase": "wurtzite (P6₃mc), whose non-polar parent has flat hexagonal layers. That phase is assumed, and needn't be the stable one, nor switch in practice", "condition": "on its own relaxed lattice", "wall": "180° wall on (10-10), the zigzag inversion boundary IDB*", "defect": "Yb in place of Al, neutral", "site": "at (0.333, 0.667, 0) of the non-polar parent's cell", "method": "Plane-wave PAW DFT at 0 K, with no applied field and no zero-point energy, in our DFT code, whose builds are named with the runs below. The main method is r²SCAN+rVV10, on whose forces the structures were relaxed. The periodic cell has 216 sites and two walls, and is 24 Å long. Its vectors are held at the clean cell's, midway through a step. The defect repeats every 9.3 Å along the wall, one to 93 Å², and every energy is for that area. One wall was put at 4 places, 2.7 Å apart. At each, the defect began on its own site, wherever the switching had carried that, and its diffusion wasn't searched. Deep in a domain the defect lies 7.2 Å or more from either wall. Each time DFT relaxed it, the learned potential PET-MAD then relaxed 11 shaken copies, and DFT tried the lowest other forms that it found, and those from the wall's other places, if any. A wall's stated distance leaves out any slide or lean of under a fifth of a step. At its lowest place, the host's moves and any empty site count from a clean cell whose wall lies only about there, which can shift them by 0.1 Å or more. A climbing elastic band joins each place to the next. It began on the clean wall's path, and on another too where PET-MAD found a lower one from other orders of the moving rows. The wall was held flat, so that all the rows of atoms in one plane reverse together, and PET-MAD proposed the band's steps. A wall that moves row by row meets lower barriers. The values in r²SCAN, PBEsol, LDA and HSE06 are single points on the main method's structures, stretched to each one's own lattice, which tend to agree better than separate relaxations would. Our DFT code's energies are on a shifted 2×2×1 k-mesh, at a cutoff of 540 eV (510 in HSE06). Its search for lower electronic states was on for each of those points, which were closed shells, without spin. Yb's 4f shell is held in the core, as in a 3+ ion.", "numerical_checks": "For 55 cases in AlN, GaN and ZnO, a cell of 1.5 or 2 times the area, with longer columns, changed 54 bindings by 0.012 eV on average (7% of their mean size, and 0.15 eV at most, though some under 0.04 eV rose by half or more), and one by 0.22 eV, or 46% (GaN's N vacancy with a charge of +3, which took another form in the wider cell). But the barrier through the defect, less the clean wall's, fell in 46 of the 47 that have one, on average by about 100% of its mean size, and in nine enough to change its sign. For three defects in PbTiO₃, at 2.25 times the area, those two changes were 27% and 87%. For six at HfO₂'s Pbca wall, at twice the area, they were 7% and 104%, and for a charged vacancy the second changed sign. At another of HfO₂'s (010) walls three bindings fell by 8 to 38%, most for a charged vacancy that had held the wall partway through a step. So barriers, and such bindings, hold only for the cell that is named. Other walls of fluorites, and the niobates, hadn't been compared so. In 16 cases VASP's bindings on the same structures differed by 4% on average. Three times as many shaken copies changed none of 15 defects in AlN, HfO₂ and PbTiO₃ by over 1 meV, but shakes can miss a lower form altogether. Only fluorites can have had such starts, and the method says if they did. ", "series": ["The 180° wall on (10-10), the zigzag inversion boundary IDB*, in AlN, on its own relaxed lattice, with a defect at (0.333, 0.667, 0) of the non-polar parent's cell, in a supercell of 216 sites, changing the defect", "The 180° wall on (10-10), the zigzag inversion boundary IDB*, in AlN, with Yb in place of Al, neutral, at (0.333, 0.667, 0) of the non-polar parent's cell, changing the cell's width"], "lab_check": "No measured barrier or binding energy was found, nor any directly measured wall energy, so those are unchecked. The main method met five of six marks on walls' structure and gap, which were set beforehand. At GaN's (10-10) wall one domain's Ga layers lie 7.5 pm along c from the other's N layers, against a measured 8 ± 1 (7% less), and the wall expands by 4.7 pm, against 0 ± 4, which is the miss (1.7% of the planes' spacing; Labat et al., doi:10.1021/acsnano.5b03857). That plane is lower than (11-20), as is seen. The gap there is unchanged within 0.4%, where luminescence suggests a fall of 0.55% (arXiv:1607.04036). That met its mark only barely, so small changes of a gap shouldn't be trusted. In GaN with 31% Sc, the steps between facing columns are 2% larger for the metals, and 15% smaller for N, than those imaged in a film that its authors modelled at that share (arXiv:2312.08645).", "frame": "The wall lies in the xy plane, with the domain A above it and B below, and a step moves it upwards, so that B grows. From the non-polar parent, A's cations are shifted against its anions towards +x, and B's towards −x, and at a 90° wall both towards +z as well. A row is a line of atoms along x.", "meanings": "The binding energy is how far the lowest of the wall's places lies below the defect deep in the domain that it prefers. It's about zero or negative for a defect that repels the wall. The highest climb is the largest rise from any place to a later one as the wall passes, where steps beyond those calculated are taken to have the clean barrier.", "binding_energy_eV": {"r²SCAN+rVV10": 0.038, "r²SCAN": 0.031, "PBEsol": 0.05, "LDA": 0.053, "HSE06": 0.05}, "energy_deep_in_B_less_that_deep_in_A_eV": {"r²SCAN+rVV10": 0.0, "r²SCAN": 0.0, "PBEsol": 0.0, "LDA": 0.0, "HSE06": 0.0}, "clean_wall's_barrier_eV": {"r²SCAN+rVV10": 3.109, "r²SCAN": 3.11, "PBEsol": 2.868, "LDA": 2.976, "HSE06": 3.071}, "barrier_of_the_step_through_the_defect_upwards_and_downwards_eV": {"r²SCAN+rVV10": [3.345, 3.225], "r²SCAN": [3.35, 3.239], "PBEsol": [3.068, 2.954], "LDA": [3.175, 3.055], "HSE06": [3.32, 3.197]}, "highest_climb_to_pass_the_defect_upwards_and_downwards_eV": {"r²SCAN+rVV10": [3.345, 3.307], "r²SCAN": [3.35, 3.319], "PBEsol": [3.068, 3.018], "LDA": [3.175, 3.122], "HSE06": [3.32, 3.27]}, "agreement": "The methods agree on the sign of the defect's binding energy to the wall, and span 42% of the largest value. The methods agree on the sign of the barrier of the step through the defect, as the mean of its two directions, less the clean wall's, and span 27% of the largest value. The methods agree on the sign of the highest climb to pass the defect, in the harder direction, less the clean wall's barrier, and span 20% of the largest value.", "as_the_wall_passes": {"states": ["defect deep in A", "wall 3.6 Å below the defect", "top of band 1", "wall 0.9 Å below the defect", "top of band 2", "wall 1.8 Å above the defect", "top of band 3", "wall 4.5 Å above the defect", "defect deep in B"], "energies_eV": {"r²SCAN+rVV10": [0.0, -0.026, 3.13, -0.038, 3.307, 0.082, 3.131, 0.005, 0.0], "r²SCAN": [0.0, -0.027, 3.131, -0.031, 3.319, 0.08, 3.13, 0.005, 0.0], "PBEsol": [0.0, -0.02, 2.872, -0.05, 3.018, 0.063, 2.89, 0.004, 0.0], "LDA": [0.0, -0.021, 2.979, -0.053, 3.122, 0.067, 2.999, 0.004, 0.0], "HSE06": [0.0, -0.024, 3.078, -0.05, 3.27, 0.073, 3.092, 0.005, 0.0]}}, "in_r²SCAN+rVV10": {"clean_wall_energy_mJ_per_m2": 257, "single_domain": {"lattice_Å": {"a": 3.104, "c": 4.973}, "change_of_polarisation_as_the_wall_passes_by_Berry_phases_µC_per_cm2": 269.7}, "deep_in_A": {"Yb in place of Al": {"distances_to_the_nearest_counter_ions_Å": [2.12, 2.12, 2.13, 2.16, 2.94], "Bader_charge": 1.9}, "furthest_move_of_a_host_atom": "N, by 0.27 Å"}, "deep_in_B": {"Yb in place of Al": {"distances_to_the_nearest_counter_ions_Å": [2.12, 2.12, 2.13, 2.16, 2.94], "Bader_charge": 1.9}, "furthest_move_of_a_host_atom": "N, by 0.27 Å"}, "at_the_lowest_of_the_wall's_places": {"Yb in place of Al": {"distances_to_the_nearest_counter_ions_Å": [2.11, 2.11, 2.13, 2.23, 2.72], "Bader_charge": 1.92}, "furthest_move_of_a_host_atom": "N, by 0.29 Å"}}, "from_the_last_filled_level_to_the_first_empty_one_on_the_k-mesh_deep_in_A_deep_in_B_and_at_the_lowest_place_eV": {"r²SCAN+rVV10": [5.49, 5.49, 5.24], "HSE06": [6.27, 6.27, 6.06], "with_the_walls_and_no_defect": {"r²SCAN+rVV10": 5.5, "HSE06": 6.26}}, "structure_in_r²SCAN+rVV10": {"about": "The atoms within 3.9 Å of the defect at the lowest of the wall's places, in Å from it.", "atoms": ["Yb 0.000 0.000 0.000", "N -0.452 1.772 1.054", "N -0.453 -1.772 1.054", "N 0.191 0.000 -2.118", "N 2.232 0.001 -0.027", "N -2.721 0.000 0.041", "Al 2.080 0.000 -1.908", "Al -2.306 -1.624 0.962", "Al -2.305 1.624 0.962", "Al 0.227 -3.145 0.053", "Al 0.227 3.146 0.053", "Al 0.225 -1.595 2.763", "Al 0.226 1.596 2.763", "Al -0.444 -1.579 -2.799", "Al -0.444 1.579 -2.799", "Al 2.737 -1.545 0.888", "Al 2.737 1.546 0.888", "Al -2.905 0.000 -1.864", "N 0.130 -3.093 -1.842", "N 0.130 3.093 -1.842", "N -0.364 0.000 3.602", "N 2.126 -1.553 2.694", "N 2.126 1.554 2.694", "N 2.149 -3.102 0.029", "N 2.149 3.103 0.029"]}, "run_times": ["r²SCAN+rVV10 relaxation of the unit cell in our DFT code, with starts or steps proposed by the learned potential PET-MAD, and its Berry phases (4 atoms): 26 s on 8 vCPUs (AMD EPYC).", "r²SCAN+rVV10 relaxations and elastic bands of a clean wall in our DFT code, with starts or steps proposed by the learned potential PET-MAD (36 atoms): 259 s on 8 vCPUs (AMD EPYC).", "r²SCAN+rVV10 single points in our DFT code, with a search for lower electronic states, 2 runs (36 to 216 atoms): 39 to 346 s each on 8 vCPUs (AMD EPYC).", "r²SCAN+rVV10 relaxations and elastic bands of the clean wall in the defect's cell, in our DFT code, with starts or steps proposed by the learned potential PET-MAD (216 atoms): 1,138 s on 16 vCPUs (AMD EPYC).", "r²SCAN+rVV10 relaxations of the defect with the wall at one place, in our DFT code, with starts or steps proposed by the learned potential PET-MAD, 6 runs (216 atoms): 102 to 137 s each on 16 vCPUs (AMD EPYC).", "r²SCAN+rVV10 relaxations in our DFT code, where the defect's forms at the wall's places differed, from each other's: 5 s on 16 vCPUs (AMD EPYC).", "r²SCAN+rVV10 elastic bands of one step of the wall, in our DFT code, with starts or steps proposed by the learned potential PET-MAD, 3 runs (216 atoms): 838 to 1,105 s each on 16 vCPUs (AMD EPYC).", "r²SCAN relaxation of the unit cell in our DFT code, with starts or steps proposed by the learned potential PET-MAD, and its Berry phases (4 atoms): 22 s on 8 vCPUs (AMD EPYC).", "r²SCAN single points in our DFT code, with a search for lower electronic states (216 atoms): 166 s on 8 vCPUs (AMD EPYC).", "PBEsol relaxation of the unit cell in our DFT code, with starts or steps proposed by the learned potential PET-MAD, and its Berry phases (4 atoms): 20 s on 8 vCPUs (AMD EPYC).", "PBEsol single points in our DFT code, with a search for lower electronic states (216 atoms): 149 s on 8 vCPUs (AMD EPYC).", "LDA relaxation of the unit cell in our DFT code, with starts or steps proposed by the learned potential PET-MAD, and its Berry phases (4 atoms): 17 s on 8 vCPUs (AMD EPYC).", "LDA single points in our DFT code, with a search for lower electronic states (216 atoms): 111 s on 8 vCPUs (AMD EPYC).", "HSE06 relaxation of the unit cell in our DFT code, with starts or steps proposed by the learned potential PET-MAD (4 atoms): 19 s on 8 vCPUs (AMD EPYC).", "HSE06 single points in our DFT code, with a search for lower electronic states, 2 runs (216 atoms): 57 to 94 s each on one H200.", "r²SCAN+rVV10 single points in our DFT code, with a search for lower electronic states (216 atoms): 893 s on 16 vCPUs (Intel Xeon).", "r²SCAN single points in our DFT code, with a search for lower electronic states (216 atoms): 681 s on 16 vCPUs (AMD EPYC).", "PBEsol single points in our DFT code, with a search for lower electronic states (216 atoms): 561 s on 16 vCPUs (AMD EPYC).", "LDA single points in our DFT code, with a search for lower electronic states (216 atoms): 468 s on 16 vCPUs (Intel Xeon)."]}